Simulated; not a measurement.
{"formula": "HfTeSe", "space_group": "P3m1", "property": "electric field gradients and quadrupole couplings", "method": {"name": "r²SCAN+rVV10", "program": "dft", "known_error": "In our tests on 74 crystals, 83 quadrupole couplings of various elements lay typically 10% from the measured ones, and within 25% four times in five, though small ones can be far off."}, "notes": ["The gradients are for atoms at rest. Vzz is the tensor's principal value of largest size. A coupling is the size of eQVzz/h, for the isotope's tabulated quadrupole moment Q (Stone, IAEA, INDC(NDS)-0833, 2021).", "Spin–orbit coupling is left out, which can move the gradients at and beside Hf and Te. In our tests it moved some heavy elements' by next to nothing, and Bi's in Bi₂Se₃ by over half."], "caution": "Some of these results are doubtful; see the notes after them.", "values": {"sites": {"Hf": {"Vzz_1e21_V_per_m2": -5.97, "asymmetry": 0.0, "Vzz_axis": "along c", "isotope": "177Hf", "quadrupole_coupling_size_MHz": 487, "highest_NQR_line_MHz": 104}, "Te": {"Vzz_1e21_V_per_m2": -5.5, "asymmetry": 0.0}, "Se": {"Vzz_1e21_V_per_m2": 0.63, "asymmetry": 0.0}}}, "structure": {"cell": {"a": 3.865, "c": 6.508}, "sites": [["Hf", "1a", 0, 0, 0], ["Te", "1b", "1/3", "2/3", 0.2807], ["Se", "1c", "2/3", "1/3", 0.775]], "relaxed_in": "r²SCAN+rVV10", "starting_structure": "a calculated one from the Materials Project"}, "ground_state": {"method": "r²SCAN+rVV10", "program": "dft", "energy_above_hull_meV_per_atom": 8, "magnetic_order": "none"}, "notes_on_the_results": {"notes": ["At Te and Se, a coarser mesh of k-points may change the gradient by up to a quarter, or by 0.04 × 10²¹ V/m² where it is small.", "The remaining notes are on the crystal's structure and ground state.", "The ground state's bands, in r²SCAN+rVV10, touch or overlap only slightly, and that functional can close a real gap.", "Spin–orbit coupling takes the ground state's density of states at the Fermi level from 0.03 to 0.10 per eV per atom."]}, "run_times": {"this_property": ["r²SCAN+rVV10 single point with electric field gradients, 2 runs (3 atoms): 12 s (5,616 k-points) and 26 s (14,297 k-points) on 16 vCPUs (AMD EPYC)."]}}